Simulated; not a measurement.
{"formula": "BaAg2Sb2", "space_group": "P4/nmm", "property": "electric field gradients and quadrupole couplings", "method": {"name": "r²SCAN+rVV10", "program": "dft", "known_error": "In our tests on 74 crystals, 83 quadrupole couplings of various elements lay typically 10% from the measured ones, and within 25% four times in five, though small ones can be far off."}, "notes": ["The gradients are for atoms at rest. Vzz is the tensor's principal value of largest size. A coupling is the size of eQVzz/h, for the isotope's tabulated quadrupole moment Q (Stone, IAEA, INDC(NDS)-0833, 2021). A site's number counts its element's sites in the structure's order.", "Spin–orbit coupling is left out, which can move the gradients at and beside Sb. In our tests it moved some heavy elements' by next to nothing, and Bi's in Bi₂Se₃ by over half."], "caution": "Some of these results are doubtful; see the notes after them.", "structure": {"origin_choice": 2, "cell": {"a": 4.807, "c": 11.6}, "sites": [["Ba", "2c", 0.25, 0.25, 0.2419], ["Ag", "2a", 0.75, 0.25, 0], ["Ag", "2c", 0.25, 0.25, 0.6338], ["Sb", "2b", 0.75, 0.25, 0.5], ["Sb", "2c", 0.25, 0.25, 0.8682]], "relaxed_in": "r²SCAN+rVV10", "starting_structure": "a calculated one, made by putting other elements into a structure from the Materials Project or the Crystallography Open Database and relaxing it with the learned potential PET-OMat"}, "values": {"sites": {"Ba": {"Vzz_1e21_V_per_m2": 2.77, "asymmetry": 0.0, "isotope": "137Ba", "quadrupole_coupling_size_MHz": 15.8, "highest_NQR_line_MHz": 7.91}, "Ag1": {"Vzz_1e21_V_per_m2": -0.71, "asymmetry": 0.01}, "Ag2": {"Vzz_1e21_V_per_m2": -5.65, "asymmetry": 0.0}, "Sb1": {"Vzz_1e21_V_per_m2": -30.0, "asymmetry": 0.0, "Vzz_axis": "along c", "isotope": "121Sb", "quadrupole_coupling_size_MHz": 394, "highest_NQR_line_MHz": 118}, "Sb2": {"Vzz_1e21_V_per_m2": 2.87, "asymmetry": 0.0, "Vzz_axis": "along c (towards a neighbouring Ag)", "isotope": "121Sb", "quadrupole_coupling_size_MHz": 37.7, "highest_NQR_line_MHz": 11.3}}}, "ground_state": {"method": "r²SCAN+rVV10", "program": "dft", "energy_above_hull_meV_per_atom": 6, "magnetic_order": "none"}, "notes_on_the_results": {"notes": ["At Sb2, a coarser mesh of k-points changes the gradient by 7%.", "By Löwdin's projections, Sb1's p orbital along the axis of Vzz holds 1.41 electrons, and the two across it 1.09 each on average; Sb2's p orbital along the axis of Vzz holds 1.34 electrons, and the two across it 1.34 each on average. These counts move charge from anions to cations, so they compare only between sites with like neighbours, and to about 0.03 electron. In our tests such counts followed large changes of a gradient, but not always those of about 10%.", "At Ba, Ag1 and Ag2, a coarser mesh of k-points may change the gradient by up to a quarter, or by 0.04 × 10²¹ V/m² where it is small.", "The remaining notes are on the crystal's structure and ground state.", "The crystal's relaxation began in space group P2_1/m with 10 atoms in the primitive cell, and ended within 0.03 Å of the higher symmetry of space group P4/nmm.", "The crystal lies 6 meV per atom above another structure of this formula, one from our own calculations in space group C2/m."]}, "run_times": {"this_property": ["r²SCAN+rVV10 single point with electric field gradients, 2 runs (10 atoms): 25 s (720 k-points) and 34 s (1,440 k-points) on 16 vCPUs (AMD EPYC).", "r²SCAN+rVV10 single point (10 atoms, 300 k-points): 20 s on 16 vCPUs (AMD EPYC).", "Together these used 21 vCPU-minutes."]}}